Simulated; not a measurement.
{"formula": "Ba4InSb4", "space_group": "P4_2/nmc", "property": "relaxed structure and formation energy", "method": {"name": "r²SCAN+rVV10", "program": "our DFT code"}, "notes": ["A learned potential took the relaxation's first steps, and DFT finished it. No distortion of lower symmetry was looked for, except any that an order of spins or orbitals brings, so the crystal may be unstable against one.", "The values with spin–orbit coupling rest on a further run, with no atom moved. All the others leave it out. In our tests on six compounds, our DFT code and VASP differed by 0.01 eV per atom on average in the coupling's effect on the formation energy.", "The hull is built from a list of measured and predicted phases of these elements, in the same method. Most of those were relaxed by a learned potential and then loosely by DFT, which in a few left the potential's cell as it was.", "The states at the Fermi level are averaged over about 0.1 eV.", "The formation energy is relative to bcc Ba, fcc In and rhombohedral Sb.", "Our list of phases has no other structure of this formula, so none was compared."], "structure": {"origin_choice": 2, "cell": {"a": 10.062, "c": 7.266}, "sites": [["Ba", "8g", 0.25, 0.0154, 0.5518], ["In", "2a", 0.75, 0.25, 0.75], ["Sb", "8g", 0.25, 0.5124, 0.0367]], "relaxed_in": "r²SCAN+rVV10", "before_relaxation": {"source": "a calculated one from the Alexandria database", "space_group": "P4_2/nmc", "origin_choice": 2, "cell": {"a": 10.164, "c": 7.348}, "sites": [["Ba", "8g", 0.25, 0.0149, 0.552], ["In", "2a", 0.75, 0.25, 0.75], ["Sb", "8g", 0.25, 0.5118, 0.0356]]}}, "values": {"formation_energy_eV_per_atom": -1.087, "energy_above_hull_meV_per_atom": 60, "cohesive_energy_eV_per_atom": 3.61, "band_gap_eV": 0.0, "states_at_fermi_level_per_eV_per_atom": 0.59, "unenhanced_sommerfeld_coefficient_mJ_per_K2_per_mol_of_atoms": 1.38, "density_g_per_cm3": 5.2, "volume_Å3_per_atom": 40.87, "magnetic_order": "none", "formation_energy_with_spin_orbit_eV_per_atom": -1.097, "band_gap_with_spin_orbit_eV": 0.0, "states_at_fermi_level_with_spin_orbit_per_eV_per_atom": 0.5, "dimensions_of_bonding": 3, "is_polar": false, "nearest_neighbours_Å": {"In–Sb": 2.85, "Ba–In": 3.45}, "neighbours": {"Ba": "1 In at 3.45 Å and 6 Sb at 3.53 to 3.75 Å", "In": "4 Sb at 2.85 Å and 4 Ba at 3.45 Å", "Sb": "1 In at 2.85 Å and 6 Ba at 3.53 to 3.75 Å"}, "lowest_mixture_of_other_formulas": [{"formula": "Ba5In2Sb6", "space_group": "Pbam", "share_of_atoms": 0.481, "formation_energy_eV_per_atom": -1.052, "structure_is_from": "the Materials Project"}, {"formula": "Ba11InSb9", "space_group": "Iba2", "share_of_atoms": 0.389, "formation_energy_eV_per_atom": -1.273, "structure_is_by_analogy": true}, {"formula": "Ba3InSb3", "space_group": "Pnma", "share_of_atoms": 0.13, "formation_energy_eV_per_atom": -1.121, "structure_is_by_analogy": true}], "energy_above_that_mixture_meV_per_atom": 60}, "notes_on_the_results": {"notes": ["No lower state came from starting with parallel or opposed spins."], "on_the_method": {"known_error": "On compounds with a large volume per atom in our tests, it missed measured formation enthalpies by 0.06 eV per atom and volumes by 1.7% on average. Its competing phases and elements may have used any of our builds. Put on one zero, their energies agreed within 0.13 meV per atom in nine of ten, but about one magnetic run in fifty ended in another state."}}, "run_times": {"relaxation_and_ground_state": ["The learned potential PET-MAD, first guess at the structure, which DFT may not use (18 atoms): 16 s on 4 vCPUs (AMD EPYC).", "Our DFT code, r²SCAN+rVV10 single point, 2 runs (18 atoms): 24 s (54 k-points, light settings) and 33 s (16 k-points, spin-polarised) on 4 vCPUs (Intel Xeon).", "Our DFT code, r²SCAN+rVV10 single point, 7 runs (18 atoms, 54 k-points, spin-polarised, light settings): 13 to 27 s each on 16 vCPUs (Intel Xeon), summing to 2.3 min.", "Our DFT code, r²SCAN+rVV10 relaxation, 2 runs (18 atoms): 18 s (175 k-points, 2 steps) and 23 s (54 k-points, 5 steps) on 16 vCPUs (Intel Xeon).", "Our DFT code, r²SCAN+rVV10 single point with band energies (18 atoms, 72 k-points, bands at 60 k-points): 27 s on 16 vCPUs (Intel Xeon).", "Our DFT code, r²SCAN+rVV10 single point with density of states (18 atoms, 36 k-points, 288-point k-mesh for the density of states): 23 s on 16 vCPUs (Intel Xeon).", "Our DFT code, r²SCAN+rVV10+SOC single point with density of states (18 atoms, 36 k-points, 288-point k-mesh for the density of states): 94 s on 16 vCPUs (Intel Xeon).", "Together these used 91 vCPU-minutes."]}}